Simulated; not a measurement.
{"formula": "AuAsOS", "space_group": "P2_1", "property": "electric field gradients and quadrupole couplings", "method": {"name": "r²SCAN", "program": "dft", "known_error": "These runs use's own PAW data, which differ from the ground state's."}, "notes": ["The gradients are for atoms at rest. Vzz is the tensor's principal value of largest size. A coupling is the size of eQVzz/h, for the isotope's tabulated quadrupole moment Q (Stone, IAEA, INDC(NDS)-0833, 2021). A site's number counts its element's sites in the structure's order.", "Spin–orbit coupling is left out, which can move the gradients at and beside Au. In our tests it moved some heavy elements' by next to nothing, and Bi's in Bi₂Se₃ by over half.", "The remaining notes are on the crystal's structure and ground state.", "In our tests on compounds of Rh, Ir, Pd, Pt or Au with oxygen or a halogen, the gap in r²SCAN was typically 30 to 50% narrower than HSE06's, which may itself be too wide.", "With spin–orbit coupling a gap in r²SCAN is usually too narrow, so it needn't be nearer the real one than the gap without."], "caution": "Some of these results are doubtful; see the notes after them.", "structure": {"cell": {"a": 6.607, "b": 4.559, "c": 12.325, "beta": 98.16}, "sites": [["Au", "2a", 0.0544, 0, 0.1866], ["Au", "2a", 0.3406, 0.2102, -0.0003], ["As", "2a", 0.0335, 0.7502, 0.5926], ["As", "2a", 0.452, 0.3899, 0.7046], ["O", "2a", 0.0804, -0.077, 0.466], ["O", "2a", 0.2971, 0.6286, 0.6151], ["S", "2a", 0.2229, 0.2003, 0.8141], ["S", "2a", 0.3598, 0.2465, 0.1874]], "relaxed_in": "r²SCAN", "starting_structure": "a calculated one from the Open Quantum Materials Database"}, "values": {"sites": {"Au1": {"Vzz_1e21_V_per_m2": -52.0, "asymmetry": 0.03, "Vzz_axis": "towards a neighbouring S", "isotope": "197Au", "quadrupole_coupling_size_MHz": 688, "highest_NQR_line_MHz": 344}, "Au2": {"Vzz_1e21_V_per_m2": -43.6, "asymmetry": 0.05, "Vzz_axis": "towards a neighbouring S", "isotope": "197Au", "quadrupole_coupling_size_MHz": 577, "highest_NQR_line_MHz": 288}, "As1": {"Vzz_1e21_V_per_m2": -25.3, "asymmetry": 0.09, "isotope": "75As", "quadrupole_coupling_size_MHz": 191, "highest_NQR_line_MHz": 95.4}, "As2": {"Vzz_1e21_V_per_m2": -19.8, "asymmetry": 0.29, "isotope": "75As", "quadrupole_coupling_size_MHz": 149, "highest_NQR_line_MHz": 75.7}, "O1": {"Vzz_1e21_V_per_m2": 11.8, "asymmetry": 0.47, "isotope": "17O", "quadrupole_coupling_size_MHz": 7.29, "highest_NQR_line_MHz": 2.1}, "O2": {"Vzz_1e21_V_per_m2": 13.1, "asymmetry": 0.45, "isotope": "17O", "quadrupole_coupling_size_MHz": 8.13, "highest_NQR_line_MHz": 2.35}, "S1": {"Vzz_1e21_V_per_m2": 11.1, "asymmetry": 0.89, "isotope": "33S", "quadrupole_coupling_size_MHz": 18.6, "highest_NQR_line_MHz": 10.4}, "S2": {"Vzz_1e21_V_per_m2": 9.25, "asymmetry": 0.68, "isotope": "33S", "quadrupole_coupling_size_MHz": 15.5, "highest_NQR_line_MHz": 8.34}}}, "ground_state": {"method": "r²SCAN", "program": "dft", "energy_above_hull_meV_per_atom": 65, "magnetic_order": "none"}, "notes_on_the_results": {"notes": ["By Löwdin's projections in the DFT code, Au1's d orbitals hold 9.66 electrons, and dxy + dx²−y² − (dxz + dyz)/2 − dz² is +0.25, with z along the axis of Vzz; Au2's d orbitals hold 9.69 electrons, and dxy + dx²−y² − (dxz + dyz)/2 − dz² is +0.24, with z along the axis of Vzz. These counts move charge from anions to cations, so they compare only between sites with like neighbours, and to about 0.03 electron. A positive imbalance makes Vzz more positive, but uneven p orbitals, which aren't counted, often outweigh it.", "The gradient at Au1 and Au2 is less sure than the known error says. Those of linear gold(I) were 11 to 38% too small, and those of square-planar gold(III) up to 1.9 mm/s off, most of all where the measured one is near zero.", "Where the asymmetry is near 1, Vzz's sign and axis say little.", "The remaining notes are on the crystal's structure and ground state.", "The crystal's relaxation moved far from the starting structure."]}, "run_times": {"this_property": ["r²SCAN single point with electric field gradients (16 atoms, 120 k-points): 78 s on 4 vCPUs (Intel Xeon).", "r²SCAN single point (16 atoms, 120 k-points): 18 s on 16 vCPUs (AMD EPYC).", "Together these used 10 vCPU-minutes."]}}